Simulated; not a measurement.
{"formula": "C4H7CdN3O6S", "space_group": "P-1", "property": "refractive index and optical absorption", "method": {"name": "r²SCAN+rVV10 by independent particles, moved to HSE06's gap, without excitons, local fields, phonons or spin–orbit coupling", "program": "dft", "known_error": "In our tests on 54 crystals with direct gaps over 1.2 eV, it missed the refractive index measured below the gap by 3% on average, while Abbe numbers were about a quarter too high, and absorption near the edge was often only half the measured."}, "notes": ["Local fields would lower the index and the absorption most for light polarised perpendicular to its layers. In our tests on four layered semiconductors, that index less the one within the layers was 0.2 to 0.6 too high, so a large birefringence may be half the real one, and a small one many times too small or of the wrong sign.", "Coordinates of k are in the reciprocal axes of the conventional cell.", "The remaining notes are on the crystal's structure and ground state.", "The gap in r²SCAN+rVV10 is typically 20 to 30% too narrow, by our tests."], "values": {"refractive_index_at_long_wavelengths": 1.72, "electronic_permittivity": 2.96, "refractive_index_at_589_nm": 1.75, "refractive_index_at_589_nm_by_polarisation": {"at 19° from c": 1.65, "at 48° from a": 1.74, "at 50° from a": 1.86}, "birefringence_at_long_wavelengths": 0.185, "birefringence_at_589_nm": 0.205, "abbe_number": 33, "onset_of_direct_absorption_at_1_per_μm_eV": 4.36, "onset_above_band_gap_eV": 0.11, "onset_of_direct_absorption_at_10_per_μm_eV": 5.26, "direct_absorption_at_589_nm_per_μm": 0, "efficiency_of_an_ideal_solar_cell_0.5_μm_thick_by_direct_absorption_percent": 0.0}, "structure": {"cell": {"a": 6.135, "b": 8.382, "c": 9.814, "alpha": 66.99, "beta": 83.76, "gamma": 77.98}, "sites": [["Cd", "2i", 0.054, 0.2307, 0.3614], ["C", "2i", 0.0616, 0.5604, 0.4322], ["C", "2i", 0.2516, 0.1056, 0.813], ["C", "2i", 0.3993, 0.0261, 0.1697], ["C", "2i", 0.4347, 0.9252, 0.5473], ["O", "2i", 0.0999, 0.6986, 0.4399], ["O", "2i", 0.1141, 0.5145, 0.3248], ["O", "2i", 0.2253, 0.9607, 0.5387], ["O", "2i", 0.255, 0.575, 0.7784], ["O", "2i", 0.3164, 0.6283, 0.0429], ["O", "2i", 0.4527, 0.2183, 0.3748], ["N", "2i", 0.3626, 0.2295, 0.7313], ["N", "2i", 0.3891, 0.9486, 0.8751], ["N", "2i", 0.4205, 0.8548, 0.2562], ["H", "2i", 0.0731, 0.1241, 0.8289], ["H", "2i", 0.2346, 0.5888, 0.1372], ["H", "2i", 0.2835, 0.4612, 0.7686], ["H", "2i", 0.2891, 0.5643, 0.9842], ["H", "2i", 0.2939, 0.7908, 0.3198], ["H", "2i", 0.3462, 0.8255, 0.9436], ["H", "2i", 0.383, 0.6322, 0.7287], ["S", "2i", 0.1587, 0.176, 0.1206]], "relaxed_in": "r²SCAN+rVV10", "starting_structure": "a measured one from the Crystallography Open Database"}, "ground_state": {"method": "r²SCAN+rVV10", "program": "dft", "energy_above_hull_meV_per_atom": 136, "magnetic_order": "none"}, "notes_on_the_results": {"notes": ["Every transition is moved up by 1.00 eV, which makes the least direct gap 4.32 eV, as in HSE06. The band gap in HSE06 is 4.25 eV, and without phonons nothing is absorbed between the two.", "The transition across r²SCAN+rVV10's least direct gap, at the zone-boundary point k = (0.5, 0.5, 0.5), is weak: its Kane energy 2|p|²/m is 0.01 eV, as a mean over polarisations. The first transition at that point whose mean Kane energy is 1 eV or more lies 0.98 eV higher.", "Some polarisation reaches 1 per μm at 4.34 eV, and at 4.66 eV all of them do, a spread of 0.32 eV. The first polarisation lies at 19° from c and the last at 50° from c, 58° apart.", "Up to 11 eV, the mean ε₂, smoothed, has 5 peaks, of which the lowest in energy and the most prominent are 2.6 at 5.4 eV, 2.7 at 8.4 eV, 3.2 at 9.2 eV and 2.8 at 10.0 eV.", "The onsets share the error of HSE06's gap. In our tests on crystals other than halides to which it gave 4 to 6 eV, HSE06 missed 14 measured band gaps by 0.4 eV on average, nearly always too narrow, and 28 edges of absorption by as much, either way.", "The remaining notes are on the crystal's structure and ground state.", "Its volume ends 5% smaller than in the measured structure from which it began. The calculation leaves out thermal and zero-point expansion."]}, "run_times": {"this_property": ["HSE06 single point with band energies (44 atoms, 12 k-points, bands at 7 k-points): 43 s on 16 vCPUs (AMD EPYC).", "r²SCAN+rVV10 single point with independent-particle optics, 2 runs (44 atoms, 45 k-points): 28 s (1 k-point for the optics, 63 empty bands) and 5.6 min (109 empty bands) on 16 vCPUs (AMD EPYC).", "Together these used 1.8 vCPU-hours."]}}